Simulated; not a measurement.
{"material": "amorphous SiO₂/largely crystalline HfO₂ with an oxide layer of 50% Ra and 50% Yb", "family": "dipole layers between amorphous silica and largely crystalline hafnia", "design": {"dopant": "Yb", "codopant": "Ra", "share": 50}, "added_cations_1e14_per_cm2": {"Ra": 3.63, "Yb": 3.63}, "method": "Learned potentials made this structure. NEP89 quenched the two films, and PET-MAD relaxed them, and then, with every mass set to 25 u, melted the middle of the stack at 5000 K, held it at 3200 K for 4.5 ps, cooled it to 1400 K in 9 ps and then to 100 K, and relaxed it. r²SCAN in VASP at 420 eV (PAW, Γ point, dipole correction) then relaxed it for up to 12 steps, towards 0.12 eV/Å. Atoms tagged 0 stayed where the potentials put them, and those tagged 2 moved as one body. A threshold shift is the vacuum step of a blank, which is the same stack with a layer of HfO₂, less this stack's. The learned potential is poor for open 4f shells, so it melted Lu in place of Yb, and only the DFT relaxation tells the two apart. There Yb is trivalent, with its 4f electrons held in the core, so their levels are left out of the gap. Our DFT code has no PAW file of Eu, Gd or Yb with 4f in the core, so VASP calculated these cells. The undoped ones are our DFT code's.", "check_against_measurements": "This method missed its check: for six elements, differences between mean shifts were 0.32 V off, where 0.25 was allowed and predicting no change gives 0.44. That supports a large change's direction, and not its size. The other quantities are unchecked. No measured shift was compared for Ra. No measured shift was compared for Yb.", "limits": "There is no silicon channel, gate metal or fixed charge, and the layer was put at the interface by hand. The potentials have no explicit long-range electrostatics. PET-MAD's energies favour large dipoles more than r²SCAN's do, so it probably exaggerates differences between layers. The slab's free faces can set its gap. The melt's height is fixed by an assumed volume for each oxide, which the added thickness mostly repeats.", "note": "This is one small glass. Its step scatters from glass to glass by 0.6 to 1.2 V, depending on the layer, so only the mean of many is a prediction. A state's shares are of its weight inside VASP's PAW spheres, and another division would give other shares.", "zero_of_the_shifts": "The blank only adds HfO₂ to HfO₂, which should shift nothing, yet its vacuum step lies 0.26 ± 0.05 V from that of the stack with no layer, for an unknown cause. So the zero of these shifts is unsure by about that much, and those from the blank were mostly more negative than the measured ones.", "threshold_shift_of_all_cells_V": {"mean": -0.791, "standard_error": 0.085, "cells": 128, "mean_from_the_stack_with_no_layer": -0.526}, "r2SCAN": {"vacuum_step_hafnia_less_silica_eV": -0.729, "slab_gap_eV": 4.256, "highest_filled_state_shares": {"O": 0.93, "Si": 0.01, "Hf": 0.03, "Yb": 0.01, "Ra": 0.02}, "lowest_empty_state_shares": {"O": 0.19, "Si": 0.0, "Hf": 0.6, "Yb": 0.02, "Ra": 0.19}, "threshold_shift_V": -0.416, "largest_force_left_eV_per_angstrom": 0.294, "dopants": {"Ra": {"effective_coordination_number": 7.83, "oxygen_bond_angstrom": 2.845, "share_of_its_oxygens_on_Si": 0.24, "share_of_its_oxygens_on_Hf": 0.76}, "Yb": {"effective_coordination_number": 5.26, "oxygen_bond_angstrom": 2.187, "share_of_its_oxygens_on_Si": 0.42, "share_of_its_oxygens_on_Hf": 0.74}}, "Si_O_Si_bridges": 44, "oxygens_on_one_Si": 8, "O_O_bonds": 0}, "structure_from_the_learned_potentials": {"cell_angstrom": [10.5, 10.5, 30.0], "elements": "O O O O O O O O O Si O O Si Si O Si Si Si O O O O O O O Si O O O O O Si O O O O O O O O O O Si Si Si O Si O O O Si O O O Si Si O O Si Si Si O Si O Si Si O O Si O Si Si O Hf O O Hf Hf Hf O O Hf Hf O O O O Hf O O O O Hf Hf Hf Hf Hf O O O O Hf Hf O O O Hf O Hf O O O Hf Hf O O Hf O O Hf O Hf O O O Hf Hf O O O O O O Hf O O O O O O O O O O O O Yb O Yb Yb Ra O Ra O O Ra Yb Ra O O O O", "tags": "011011101101010001010010001001110010000111001101111111010001000001001111211122121221111211221111112221122222122211212222221212211111221222121111111111111111111111", "positions_angstrom": [[2.528, 2.356, 8.037], [2.687, 8.09, 11.073], [8.93, 10.296, 11.023], [9.384, 2.866, 5.764], [2.297, 2.213, 12.61], [0.7, 2.834, 14.661], [10.33, 1.317, 12.701], [5.701, 1.542, 8.422], [4.092, 2.142, 10.536], [1.458, 7.523, 10.208], [9.777, 0.232, 6.034], [1.11, 6.087, 10.913], [1.121, 2.605, 8.811], [9.031, 0.356, 12.539], [4.651, 5.591, 5.494], [5.046, 5.304, 8.648], [5.757, 1.38, 6.809], [9.129, 9.079, 9.962], [10.267, 6.33, 7.85], [7.964, 3.954, 12.76], [6.161, 8.542, 8.152], [0.676, 4.146, 8.654], [4.448, 8.727, 13.044], [8.3, 8.687, 6.482], [2.06, 7.514, 8.635], [2.782, 2.344, 6.418], [3.161, 0.028, 11.547], [6.246, 7.569, 5.709], [6.214, 5.723, 7.617], [9.154, 9.562, 13.513], [0.031, 8.309, 10.334], [10.297, 5.302, 11.476], [2.756, 3.814, 5.73], [6.211, 10.37, 6.335], [6.7, 2.302, 10.862], [10.495, 1.789, 7.969], [9.468, 9.701, 8.488], [2.093, 6.323, 6.325], [4.251, 1.66, 6.196], [5.208, 9.001, 10.575], [1.432, 1.908, 10.248], [7.748, 8.142, 10.073], [6.706, 8.83, 6.655], [8.045, 3.649, 6.35], [3.898, 9.039, 11.55], [5.648, 2.997, 13.224], [3.29, 5.213, 6.313], [7.263, 9.14, 15.267], [0.318, 3.922, 12.175], [5.268, 6.586, 9.703], [2.739, 1.558, 11.163], [5.476, 4.008, 9.46], [7.733, 1.279, 12.945], [9.382, 6.081, 12.579], [1.117, 7.121, 7.364], [7.008, 2.672, 12.427], [1.428, 1.684, 5.769], [7.371, 4.934, 5.522], [9.78, 4.975, 8.616], [0.738, 2.619, 13.06], [6.162, 5.963, 6.011], [6.855, 2.518, 6.374], [9.676, 9.382, 6.918], [8.59, 4.231, 7.79], [10.389, 1.69, 6.338], [6.129, 8.007, 9.655], [3.717, 4.89, 7.843], [0.492, 8.458, 6.672], [8.9, 9.035, 15.044], [9.332, 5.109, 10.164], [5.499, 2.443, 9.774], [8.385, 5.299, 13.616], [3.479, 9.068, 24.506], [1.702, 4.425, 20.241], [8.116, 2.638, 19.359], [9.642, 10.06, 16.069], [1.73, 2.668, 24.076], [1.731, 7.917, 24.073], [8.791, 4.477, 19.685], [6.982, 6.627, 24.442], [1.902, 5.787, 18.866], [3.479, 5.253, 22.975], [5.23, 7.916, 24.074], [9.366, 2.6, 16.771], [7.034, 6.118, 14.155], [3.527, 5.064, 20.875], [6.968, 0.338, 20.879], [10.484, 0.003, 22.975], [10.491, 10.428, 20.827], [1.619, 5.631, 16.098], [10.478, 3.818, 24.499], [5.229, 9.383, 22.686], [1.553, 1.121, 20.147], [5.407, 4.859, 19.682], [6.856, 9.708, 17.356], [0.196, 4.233, 16.222], [3.128, 6.206, 17.16], [2.653, 2.761, 19.68], [10.481, 6.629, 24.442], [3.482, 1.378, 24.448], [1.731, 4.132, 22.684], [7.481, 2.78, 17.342], [3.323, 9.897, 17.229], [8.733, 9.387, 22.682], [1.733, 1.405, 22.494], [8.734, 6.658, 22.488], [8.73, 2.666, 24.068], [10.481, 9.07, 24.5], [3.492, 2.831, 17.643], [6.978, 3.816, 24.495], [5.227, 1.404, 22.488], [6.982, 1.377, 24.439], [8.833, 0.999, 20.261], [5.148, 0.92, 20.04], [5.23, 6.655, 22.49], [10.375, 5.241, 20.765], [5.229, 2.666, 24.069], [8.73, 4.135, 22.681], [8.736, 1.407, 22.486], [10.48, 5.252, 22.974], [1.733, 6.654, 22.49], [6.981, 0.0, 22.973], [3.979, 0.978, 18.209], [3.48, 3.819, 24.501], [8.423, 10.292, 18.724], [6.98, 5.252, 22.973], [3.48, 0.001, 22.979], [0.066, 2.545, 20.137], [6.618, 1.136, 16.819], [4.205, 4.675, 17.949], [9.602, 5.177, 17.828], [5.559, 9.718, 18.932], [1.733, 9.381, 22.682], [8.732, 7.919, 24.07], [5.117, 6.752, 19.335], [3.48, 6.627, 24.445], [10.481, 1.377, 24.445], [5.228, 4.133, 22.679], [3.394, 0.176, 20.8], [6.981, 9.068, 24.499], [7.168, 5.149, 20.813], [7.149, 4.803, 18.373], [4.104, 2.968, 15.77], [7.595, 7.815, 17.728], [1.54, 2.988, 17.214], [4.93, 9.284, 16.204], [7.908, 6.009, 16.559], [4.528, 6.334, 15.606], [0.512, 1.14, 16.449], [5.582, 7.901, 14.615], [3.106, 7.854, 20.415], [5.395, 2.757, 19.301], [4.447, 0.878, 14.203], [9.233, 4.937, 14.964], [1.376, 0.167, 18.363], [10.39, 8.162, 17.926], [5.278, 4.41, 14.819], [7.169, 7.964, 20.349], [9.315, 7.556, 15.527], [6.895, 4.069, 15.971], [2.666, 8.086, 17.728], [2.355, 0.202, 15.773]]}, "structure_after_r2SCAN": {"cell_angstrom": [10.5, 10.5, 30.0], "elements": "O O O O O O O O O Si O O Si Si O Si Si Si O O O O O O O Si O O O O O Si O O O O O O O O O O Si Si Si O Si O O O Si O O O Si Si O O Si Si Si O Si O Si Si O O Si O Si Si O Hf O O Hf Hf Hf O O Hf Hf O O O O Hf O O O O Hf Hf Hf Hf Hf O O O O Hf Hf O O O Hf O Hf O O O Hf Hf O O Hf O O Hf O Hf O O O Hf Hf O O O O O O Hf O O O O O O O O O O O O Yb O Yb Yb Ra O Ra O O Ra Yb Ra O O O O", "tags": "011011101101010001010010001001110010000111001101111111010001000001001111211122121221111211221111112221122222122211212222221212211111221222121111111111111111111111", "positions_angstrom": [[2.528, 2.356, 8.037], [2.676, 8.091, 11.055], [8.906, 10.321, 10.948], [9.384, 2.866, 5.764], [2.316, 2.225, 12.581], [0.637, 2.804, 14.571], [10.352, 1.286, 12.604], [5.701, 1.542, 8.422], [4.111, 2.145, 10.518], [1.448, 7.517, 10.204], [9.777, 0.232, 6.034], [1.122, 6.07, 10.881], [1.121, 2.605, 8.811], [9.037, 0.346, 12.475], [4.651, 5.591, 5.494], [5.046, 5.304, 8.648], [5.757, 1.38, 6.809], [9.122, 9.068, 9.953], [10.267, 6.33, 7.85], [8.004, 3.95, 12.619], [6.161, 8.542, 8.152], [0.676, 4.146, 8.654], [4.438, 8.689, 12.98], [8.3, 8.687, 6.482], [2.06, 7.514, 8.635], [2.782, 2.344, 6.418], [3.181, 0.028, 11.51], [6.246, 7.569, 5.709], [6.214, 5.723, 7.617], [9.152, 9.512, 13.38], [0.015, 8.289, 10.322], [10.303, 5.291, 11.452], [2.756, 3.814, 5.73], [6.211, 10.37, 6.335], [6.768, 2.274, 10.776], [10.495, 1.789, 7.969], [9.468, 9.701, 8.488], [2.093, 6.323, 6.325], [4.251, 1.66, 6.196], [5.195, 9.011, 10.535], [1.455, 1.89, 10.226], [7.746, 8.125, 10.058], [6.706, 8.83, 6.655], [8.045, 3.649, 6.35], [3.885, 9.042, 11.513], [5.657, 2.998, 13.073], [3.29, 5.213, 6.313], [7.206, 9.142, 15.068], [0.331, 3.896, 12.093], [5.268, 6.586, 9.696], [2.763, 1.56, 11.156], [5.477, 4.007, 9.445], [7.749, 1.279, 12.899], [9.398, 6.087, 12.539], [1.117, 7.121, 7.364], [7.046, 2.67, 12.34], [1.428, 1.684, 5.769], [7.371, 4.934, 5.522], [9.78, 4.975, 8.616], [0.744, 2.594, 12.985], [6.162, 5.963, 6.011], [6.855, 2.518, 6.374], [9.676, 9.382, 6.918], [8.59, 4.231, 7.79], [10.389, 1.69, 6.338], [6.13, 8.008, 9.653], [3.717, 4.89, 7.843], [0.492, 8.458, 6.672], [8.85, 8.98, 14.906], [9.323, 5.121, 10.147], [5.513, 2.441, 9.767], [8.368, 5.278, 13.526], [3.362, 8.994, 24.216], [1.607, 4.359, 19.984], [7.983, 2.541, 19.13], [9.615, 10.0, 15.91], [1.613, 2.594, 23.786], [1.614, 7.843, 23.784], [8.669, 4.366, 19.493], [6.865, 6.554, 24.152], [1.8, 5.715, 18.626], [3.362, 5.179, 22.685], [5.114, 7.842, 23.784], [9.291, 2.526, 16.593], [7.0, 6.07, 14.031], [3.426, 4.999, 20.611], [6.856, 0.275, 20.627], [10.367, -0.071, 22.685], [10.381, 10.366, 20.571], [1.576, 5.549, 15.877], [10.361, 3.744, 24.209], [5.112, 9.309, 22.396], [1.442, 1.062, 19.894], [5.29, 4.79, 19.396], [6.739, 9.631, 17.163], [0.153, 4.188, 16.128], [3.05, 6.154, 16.97], [2.559, 2.685, 19.485], [10.364, 6.555, 24.152], [3.365, 1.304, 24.158], [1.614, 4.058, 22.394], [7.407, 2.69, 17.113], [3.213, 9.822, 17.028], [8.616, 9.313, 22.392], [1.616, 1.332, 22.204], [8.617, 6.584, 22.198], [8.613, 2.592, 23.779], [10.364, 8.996, 24.21], [3.418, 2.744, 17.431], [6.861, 3.743, 24.205], [5.11, 1.33, 22.198], [6.865, 1.303, 24.149], [8.712, 0.912, 20.004], [5.027, 0.851, 19.791], [5.113, 6.581, 22.2], [10.273, 5.115, 20.539], [5.112, 2.593, 23.779], [8.613, 4.061, 22.391], [8.619, 1.333, 22.196], [10.363, 5.178, 22.684], [1.616, 6.58, 22.201], [6.864, -0.074, 22.683], [3.88, 0.899, 17.998], [3.364, 3.746, 24.212], [8.305, 10.202, 18.497], [6.863, 5.178, 22.684], [3.364, -0.072, 22.69], [-0.068, 2.455, 19.879], [6.528, 1.055, 16.581], [4.102, 4.581, 17.692], [9.529, 5.106, 17.69], [5.447, 9.648, 18.734], [1.616, 9.307, 22.392], [8.615, 7.845, 23.78], [4.964, 6.638, 18.962], [3.363, 6.553, 24.156], [10.364, 1.304, 24.156], [5.111, 4.059, 22.39], [3.274, 0.102, 20.545], [6.864, 8.994, 24.209], [7.033, 5.082, 20.564], [7.066, 4.696, 18.16], [4.026, 2.868, 15.574], [7.427, 7.737, 17.482], [1.456, 2.925, 17.084], [4.865, 9.186, 16.071], [7.86, 5.918, 16.415], [4.45, 6.264, 15.433], [0.472, 1.081, 16.233], [5.551, 7.812, 14.52], [3.066, 7.792, 20.191], [5.275, 2.687, 19.04], [4.685, 0.779, 14.162], [9.189, 4.876, 14.868], [1.296, 0.102, 18.122], [10.299, 8.136, 17.833], [5.166, 4.336, 14.681], [7.029, 7.888, 20.135], [9.213, 7.49, 15.379], [6.818, 4.001, 15.773], [2.525, 8.026, 17.477], [2.341, 0.191, 15.574]]}, "run_times": ["melt and quench of 2 cells with the learned potential PET-MAD, 64 runs (162 atoms): 2,057 to 6,083 s each on 4 vCPUs (AMD EPYC, Intel Xeon).", "r²SCAN relaxation in VASP, 128 runs (162 atoms): 1,213 to 7,098 s each on 16 vCPUs (AMD EPYC, Intel Xeon).", "HSE06 single point in VASP, 4 runs (162 atoms): 1,849 to 2,240 s each on 16 vCPUs (AMD EPYC, Intel Xeon)."]}